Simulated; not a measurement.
{"what": "The passage of one C atom through graphene with a trivacancy.", "series": ["Non-metal atoms through graphene with a trivacancy (the atom changes)", "C atoms through openings in graphene (the opening changes)"], "method": "Plane-wave PAW DFT in VASP 6.6.1, with Gaussian smearing of 0.05 eV, and a correction of the energy for the cell's dipole. Structures, and every value that names no other method, are from r²SCAN+rVV10 on a shifted 2×2 k-mesh, at its own lattice constant. Structures, paths and vibrations are on quicker settings (450 eV, coarser grids and softer datasets), and the values under energies are single points at 500 eV. At each minimum and top the next lower total moment was tried too. So was the next higher, if the free guest and the empty sheet have that much, if moments were opposed, or if the gap for turning a spin was under 1.2 eV. Where a low-lying state had two or more unpaired electrons on separate atoms, one start with those opposed was tried as well. The values of HSE06+D3(BJ), rev-vdW-DF2, RPBE+D3(0) are single points at those structures, from r²SCAN+rVV10's lowest spin state and any of another total within 0.4 eV, and not their own minima or saddles. D3 is added by the library dftd3, with no three-body term. Each value under energies includes the change that r²SCAN+rVV10 gave on a shifted 4×4 k-mesh. The periodic cell is neutral, with one guest, and the sheet free-standing, with no substrate or field. Spin is collinear, with no spin–orbit coupling. Energies are static, with no zero-point or thermal terms, except where they say so.", "search": "The learned potential PET-MAD-S 1.6 proposed the structures: it dropped the atom on up to ten spots of each face (or of one, where they're alike) and put it at 16 random places in the sheet, all within 2.9 Å of the defect's middle. The minima and tops given here were then relaxed in r²SCAN+rVV10, with every atom free and the cell fixed, by our own optimiser. A hop's images were roughly relaxed across it, each with a spring to its proposed place, and its saddle was then converged with no spring. A saddle's order was tested only in the guest's own vibrations. The atom was also dropped into the widest channel in r²SCAN+rVV10 itself, and straight over the potential's best landing if that lay within the sheet and no other drop had reached it. The path is the lowest over all those hops, which may be joined through copies by symmetry. Hops that looked far lower than the highest weren't climbed. No path was tried on which the atom stays behind in place of one of the sheet's, or carries one away, so a lower route may exist.", "lab_check": "This kind missed its only measured barrier: r²SCAN+rVV10 gives 4.2 eV for H through flat graphene, four times the 1.0 eV that one lab infers for it (Sun et al., arXiv:1912.09220), perhaps of another process. H's binding to graphene is within 3% of a value inferred from its lifetime on graphite, and Si's bond in graphene's vacancy within 4% of its imaged length. Six of seven observed sites or moments are right. The exception is H on h-BN, which is seen on B in a thin film, and here rests unbonded. Nothing is checked for the chalcogenides, or for a barrier at a defect.", "known_errors": "The search can miss a lower path or minimum. Two random cases that were searched again, harder and from another seed, gave the same within 1 meV, which is too few to say how often. The cell's size is still untested for atoms. The other functionals are at the main one's lattice constant, so part of their spread is strain. In graphene and h-BN, RPBE gains about 0.8 eV for each Å by which the sheet's bonds lengthen in all, which can be most of a low barrier, and rev-vdW-DF2 a third of that. ", "definitions": "A minimum counts if the guest has pulled none of the sheet's atoms from its place and lies within 3.7 Å of the defect's axis, or else only where no other was found. A landing is the lowest such one that an atom dropped from that side relaxed into, which can lie within the sheet, or any lower one on the paths at over 0.5 Å from the middle on that side, if the way from there has the same top. A barrier is the path's top over that landing, so it leaves out the energy to get away again afterwards. The binding energy is the free atom's and the empty sheet's, less that of the deepest minimum that counts, which needn't lie on the path. A height is over the sheet's middle plane, as that lies about the atom. ", "empty_sheet": {"cell": "C69", "lattice_constant_A": 2.456, "faces_are_alike": true, "widest_straight_channel_radius_to_the_nuclei_A": 1.9, "buckling_A": 0.0, "cell_moment_muB": {"r²SCAN+rVV10": 1.0, "HSE06+D3(BJ)": 1.0, "rev-vdW-DF2": 1.0, "RPBE+D3(0)": 1.0}, "about": "It was relaxed from the lowest form that an earlier search, in our DFT code, had found from starts near the plain cut. One whose atoms have hopped to other sites could be lower.", "largest_move_as_the_opening_relaxed_A": 0.47}, "free_atom_moment_muB": {"r²SCAN+rVV10": 2.0, "HSE06+D3(BJ)": 2.0, "rev-vdW-DF2": 2.0, "RPBE+D3(0)": 2.0}, "outcome": "From above the atom relaxes as far as it does from below, so no barrier was found on the way in. What holds it back is the depth of its minimum. Another drop stopped further out, at a height of 1.1 Å and 6.0 eV higher in r²SCAN+rVV10, and the hop in from there wasn't climbed. In r²SCAN+rVV10 the opening holds the atom 9.9 eV more tightly than the perfect sheet's face does, so getting away costs more than passing. The guest is one of the sheet's own elements, so it can fill an empty site, or change places with one of the sheet's atoms. Only its own passage was searched, and such an exchange may be far easier, so no rate is given.", "energies": {"barrier_from_above_eV": {"r²SCAN+rVV10": 0.0}, "binding_energy_eV": {"r²SCAN+rVV10": 10.92, "HSE06+D3(BJ)": 11.26, "rev-vdW-DF2": 11.08, "RPBE+D3(0)": 10.62}, "deepest_minimum_over_an_adatom_on_the_perfect_sheet_eV": {"r²SCAN+rVV10": -9.92, "HSE06+D3(BJ)": -10.29, "rev-vdW-DF2": -9.74, "RPBE+D3(0)": -9.48}}, "agreement": {"binding_energy": "The 4 functionals span 0.64 eV (6% of r²SCAN+rVV10's value), and agree on the sign."}, "landing_from_above": {"height_A": 0.0, "nearest_neighbours_A": {"C": [1.41, 1.46]}, "moment_in_the_guest's_paw_sphere_muB": 0.0, "guest_bader_charge_e": -0.1, "largest_move_of_a_sheet_atom_A": 0.37, "sheet_bonds_opened": ["C–C from 1.83 to 2.39 Å"], "cell_moment_muB": 0}, "held_in_the_widest_channel": {"about": "In r²SCAN+rVV10 on the quicker settings, with the atom held at the height at which that is narrowest, and all else roughly relaxed on a spring. It needn't be a minimum or a saddle.", "over_the_free_atom_eV": -6.57}, "structures": {"about": "Cartesian positions in Å, from r²SCAN+rVV10, of the guest and then of 24 of the sheet's atoms about its way.", "cell": [[14.737, 0.0, 0.0], [-7.368, 12.762, 0.0], [0.0, 0.0, 14.0]], "empty": ["C -1.23 2.19 0.00", "C 0.00 1.60 0.00", "C -1.24 3.63 0.00", "C 1.39 -1.62 0.00", "C 2.46 -2.60 0.00", "C 2.37 -0.11 0.00", "C 3.69 -0.62 0.00", "C 1.23 2.19 0.00", "C 2.40 1.37 0.00", "C 0.00 4.33 0.00", "C 1.24 3.63 0.00", "C -4.91 0.12 0.00", "C -3.69 -0.61 0.00", "C -4.90 1.53 0.00", "C -2.44 -4.03 0.00", "C -1.20 -4.69 0.00", "C -3.74 -2.02 0.00", "C -2.46 -2.60 0.00", "C -2.38 -0.10 0.00", "C -3.65 2.17 0.00", "C -2.40 1.37 0.00", "C 0.00 -3.87 0.00", "C -1.39 -1.64 0.00", "C 0.00 -2.22 0.00"], "landing_from_above": ["C -1.16 -0.23 0.00", "C -1.32 2.25 0.00", "C -0.25 1.33 0.00", "C -1.27 3.66 0.00", "C 1.49 -1.75 0.00", "C 2.56 -2.67 0.00", "C 2.39 -0.19 0.00", "C 3.71 -0.66 0.00", "C 1.05 1.99 0.00", "C 2.31 1.27 0.00", "C -0.02 4.32 0.00", "C 1.15 3.51 0.00", "C -4.93 0.18 0.00", "C -3.68 -0.51 0.00", "C -4.98 1.59 0.00", "C -2.39 -3.99 0.00", "C -1.16 -4.70 0.00", "C -3.62 -1.92 0.00", "C -2.34 -2.53 0.00", "C -2.48 0.24 0.00", "C -3.77 2.33 0.00", "C -2.58 1.64 0.00", "C 0.08 -3.93 0.00", "C -1.08 -1.68 0.00", "C 0.18 -2.41 0.00"]}, "run_times": ["r²SCAN+rVV10 relaxations of the perfect sheet's unit in VASP, at eight lattice constants (2 atoms): 292 s on 8 vCPUs (AMD EPYC).", "r²SCAN+rVV10 relaxation in VASP, with any trials of other spin states, 6 runs (69 to 70 atoms): 2,192 to 15,937 s each on 16 vCPUs (AMD EPYC, Intel Xeon).", "a search for resting places and paths, by the learned potential PET-MAD-S 1.6 (70 atoms): 97 s on 8 vCPUs (Intel Xeon).", "r²SCAN+rVV10 relaxation of one image across its path, in VASP (70 atoms): 11,614 s on 16 vCPUs (AMD EPYC).", "single points in VASP, with any trials of other spin states, by r²SCAN+rVV10, rev-vdW-DF2, RPBE+D3(0), 2 runs (69 to 70 atoms): 4,485 to 7,873 s each on 16 vCPUs (AMD EPYC).", "single points in VASP, with any trials of other spin states, by r²SCAN+rVV10, HSE06+D3(BJ), 2 runs (69 to 70 atoms): 1,573 to 7,857 s each on 32 vCPUs (Intel Xeon).", "single points in VASP, with any trials of other spin states, by r²SCAN+rVV10, rev-vdW-DF2, RPBE+D3(0) (1 atoms): 473 s on 8 vCPUs (AMD EPYC).", "single points in VASP, with any trials of other spin states, by r²SCAN+rVV10, HSE06+D3(BJ) (1 atoms): 333 s on 8 vCPUs (AMD EPYC).", "single points in VASP, with any trials of other spin states, by r²SCAN+rVV10 (1 atoms): 150 s on 8 vCPUs (AMD EPYC)."]}